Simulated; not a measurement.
{"formula": "Ba2CaAuO6", "space_group": "Fm-3m", "property": "optical response and colour of a metal", "method": {"name": "r²SCAN", "program": "dft", "known_error": "In our tests on 21 metals, its reflectance near 633 nm missed the measured one by 4 percentage points in the median, but by 19 to 28 in copper, TiN and AuAl₂, and in an earlier test by 38 in VN."}, "notes": ["The spectrum is that of independent particles, without local fields or spin–orbit coupling. The free electrons' damping isn't calculated, but taken as 0.1 eV. The transitions between bands are smeared by 0.1 eV, and their lifetimes, which would smooth peaks and dips, are left out.", "A reflectance is a flat surface's at normal incidence, and the colour is that of its mirror reflection in daylight. They and ε are means over polarisations. The film is free-standing and has that mean ε, and the sunlight is AM1.5G. The sphere is far smaller than the wavelength, and a value for a range is a mean over photon energy.", "These are the figures of the magnetic order that is given, and can change much with that order. The plasma energy and colour can be far off if the moments are false.", "The lowest plasmon is taken as the first energy at which ε₁ rises through zero with an ε₂ under 2, or under 5 if that zero is sharp. The strongest peak of energy loss can lie far higher.", "The remaining notes are on the crystal's structure and ground state.", "Without a U, r²SCAN can turn an insulating oxide or halide with moments into a metal.", "r²SCAN can give a metal moments that are too large, or that the real one lacks, and can choose the wrong order."], "values": {"unscreened_plasma_energy_of_free_electrons_eV": 1.29, "lowest_plasmon_eV": 6.17, "interband_onset_eV": null, "reflectance_percent": {"450 nm": 17, "550 nm": 15, "633 nm": 12, "650 nm": 11}, "permittivity_at_633_nm": {"ε1": 4.2, "ε2": 0.02}, "interband_ε2": {"0.5 eV": 3.6, "0.75 eV": 2.8, "1 eV": 2.5, "1.25 eV": 0.77, "1.5 eV": 1.1, "2 eV": 0.0, "3 eV": 0.89, "5 eV": 1.7}, "colour_CIELAB": {"L*": 45, "a*": -4, "b*": -6, "C*": 7}, "sunlight_absorbed_by_an_opaque_piece_percent": 84, "daylight_through_a_10_nm_film_percent": 94, "absorption_of_a_small_sphere_in_water_um2_per_um3": {"400 to 700 nm": 1.2, "700 to 1350 nm": 5.2}, "mean_interband_ε2_from_800_to_2500_nm": 2.0}, "structure": {"cell": {"a": 8.414}, "sites": [["Ba", "8c", 0.25, 0.25, 0.25], ["Ca", "4a", 0, 0, 0], ["Au", "4b", 0.5, 0.5, 0.5], ["O", "24e", 0.2656, 0, 0]], "relaxed_in": "r²SCAN", "starting_structure": "a calculated one from the Alexandria database"}, "ground_state": {"method": "r²SCAN", "program": "dft", "energy_above_hull_meV_per_atom": 75, "magnetic_order": "ferromagnetic"}, "notes_on_the_results": {"notes": ["The mean ε₁ first rises through zero at 0.79 eV, but with an ε₂ of 3.2 that is too damped to count as a plasmon. With such a loss a zero counts only if its width is under a fifth of its energy, and this one's width is 0.71 eV. The lowest zero that is sharp, or has little loss, is the plasmon at 6.17 eV.", "Up to 8 eV, the mean ε₂ of the transitions between bands has local peaks of 0.88 at 2.6 eV, 5.8 at 4.1 eV and 9.6 at 5.4 eV. It is already over 1 at 0.3 eV, the lowest energy that is looked at, so no onset is given. But it falls under 1 higher up. Counting only energies below 5 eV, it stays there longest from 1.57 eV, and that stretch ends at 3.02 eV. A clear window, in which it stays under 1 just above the plasmon, is looked for only where the plasmon lies under 5 eV.", "Between 0.5 and 5 eV, a small sphere of it in water absorbs with its most prominent peak at 4.24 eV, where its cross-section for each volume is 39 μm² per μm³ and ε is 2.1 + 4.3i. The sphere's plasmon needs ε₁ near −3.5 and a small ε₂."]}, "run_times": {"this_property": ["r²SCAN single point with independent-particle optics (10 atoms, 9×9×9 k-mesh, 104 bands, k·p interpolation between the k-points, spin-polarised): 75 s on 4 vCPUs (Intel Xeon)."]}}